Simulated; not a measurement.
{"formula": "YRu4Sn6", "space_group": "I-42m", "property": "pair of antisites", "of": {"defect": "Sn and Y on each other's sites", "charge": 0}, "method": {"name": "r²SCAN supercell, relaxed in a fixed cell", "program": "dft", "known_error": "It wasn't checked against measurement; in our tests larger cells changed it by up to 0.52 eV, and may change it by more where the two atoms aren't neighbours or leave their sites."}, "notes": ["Two nearby atoms of unlike elements, from among Ru, Sn and Y, were exchanged in a supercell of 55 atoms that repeats every 9.8 Å, and all atoms were relaxed in the fixed cell.", "An element's sites are numbered in the order in which the structure lists them.", "The values leave out spin–orbit coupling."], "values": {"energy_to_exchange_two_nearby_atoms_eV": 2.21}, "structure": {"cell": {"a": 6.865, "c": 9.802}, "sites": [["Y", "2a", 0, 0, 0], ["Ru", "8i", 0.1743, 0.1743, 0.4227], ["Sn", "4c", 0, 0.5, 0], ["Sn", "8i", 0.1743, 0.1743, 0.7063]], "relaxed_in": "r²SCAN", "starting_structure": "a calculated one from the Materials Project"}, "ground_state": {"method": "r²SCAN", "program": "dft", "energy_above_hull_meV_per_atom": 0, "magnetic_order": "none"}, "notes_on_the_results": {"notes": ["The cheapest pair that stays exchanged is Sn2–Y (3.75 Å), whose exchange takes 2.21 eV.", "The mean distance to the atoms that were nearest to each site goes from 2.69 to 2.84 Å with Y on Sn2's site (4 Ru, which end at 2.55 to 2.98 Å) and from 3.34 to 3.37 Å with Sn on Y's site (4 Ru and 8 Sn, which end at 2.74 to 4.04 Å). Those atoms are each site's nearest before the swap, and needn't be so afterwards. The distances that shorten by 0.4 Å or more, to under 3.6 Å, are 1 Ru–Sn from 3.25 to 2.74 Å and 1 Sn–Sn from 3.75 to 3.32 Å.", "One Y lies 6.5 Å away, about as far as the supercell reaches, yet its bond to one Ru, which is 5.2 Å from the defect, goes from 3.25 to 3.36 Å. So the distortion may be that of the defect and its copies together, and a lone one's may differ. A learned potential (PET-OMat) gave DFT its first guesses, and found no other low minimum by pushing the atoms around this pair, leaving aside any in which it goes back. Also relaxed: Sn2–Y (3.34 Å), 0.19 eV higher; Ru–Sn2 (2.58 Å), 0.46 eV higher; Sn1–Y (3.43 Å), 0.47 eV higher; Ru–Sn2 (2.71 Å), 0.47 eV higher; Ru–Y (4.48 Å), 2.72 eV higher. Part of that comparison is only on the relaxation's coarser k-points. Ru–Y (3.25 Å) doesn't count, since on relaxing one of the two atoms goes back to its own site. Further pairs were relaxed only with that potential, which puts Ru–Sn2 (2.78 Å) and Ru–Sn1 (2.65 Å) higher, though it can misrank them."]}, "run_times": {"this_property": ["The learned potential PET-OMat, relaxations of a supercell with an antisite pair, 2 runs (55 atoms): 42 s (8 defect positions) and 48 s (1 defect position) on 16 vCPUs (AMD EPYC).", "r²SCAN relaxation in a fixed cell, 11 runs (55 atoms, 3×3×3 k-mesh): from 87 s (5 steps) to 16 min (24 steps) on 16 vCPUs, summing to 68 min.", "r²SCAN single point, 18 runs: from 2.2 min (11 atoms, 800 k-points) to 10 min (55 atoms, 160 k-points) on 16 vCPUs (Intel Xeon), summing to 1.7 h.", "r²SCAN single point (11 atoms, 135 k-points): 28 s on 4 vCPUs (Intel Xeon).", "Together these used 46 vCPU-hours.", "Its runs, timed or not, include those on the perfect crystal."]}}